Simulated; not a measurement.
{"formula": "VOF", "space_group": "Pmn2_1", "property": "magnetic ordering temperature, exchange couplings and magnons", "method": {"name": "r²SCAN+U (U = 1 eV on V) fit to collinear orders' energies, with a classical Monte Carlo", "program": "The DFT code and UppASD 6.0.2", "known_error": "On oxides and fluorides with a U it was mostly too low, and came within a quarter of the measured ordering temperature for 7 of 9 in our first test but only 1 of 11 in a second, where it gave 0.1 to 2 times the measured one, and it was far too high for a ferromagnetic iodide."}, "notes": ["The couplings are from the energies of collinear orders, with the relaxed crystal held. 24 runs were made, in cells of up to 36 atoms. The k-meshes have 60 to 100 points.", "The Curie–Weiss temperature is much rougher than an ordering temperature, and can have the wrong sign where couplings compete.", "A coupling's neighbours are the number of such pairs that an atom of its first site has, on average.", "With the same couplings, quantum spins S would have mean-field and Curie–Weiss temperatures (S + 1)/S times as large as these classical ones.", "With a U the couplings and magnons may still be too strong. Classical spins order too low, which can hide that in the temperature.", "An element's sites are numbered as they come in the structure.", "The remaining notes are on the crystal's structure and ground state.", "In our tests on oxides, the gap in r²SCAN with a U missed measured ones by 0.5 eV on average, and was about as often too wide as too narrow.", "r²SCAN+U can choose the wrong magnetic order, or give one to a crystal that really has none."], "values": {"curie_temperature_K": 185, "mean_field_temperature_K": 270, "curie_weiss_temperature_K": 269, "model_keeps_the_order": true, "magnon_bandwidth_meV": 123, "spin_wave_stiffness_meV_Å2": 111, "exchange_stiffness_pJ_per_m": 2.7, "mean_spins_with_what_they_induce_μB": {"V1": 2.0, "V2": 2.0}, "chief_couplings": [{"pair": "V2–V2", "distance_Å": 3.09, "neighbours": 1, "J_meV": 2.4}, {"pair": "V2–V2", "distance_Å": 3.44, "neighbours": 2, "J_meV": 11.4}, {"pair": "V2–V2", "distance_Å": 3.8, "neighbours": 2, "J_meV": 1.4}, {"pair": "V1–V2", "distance_Å": 3.1, "neighbours": 2, "J_meV": 4.6}, {"pair": "V1–V2", "distance_Å": 3.4, "neighbours": 2, "J_meV": 18.1}, {"pair": "V1–V2", "distance_Å": 3.45, "neighbours": 2, "J_meV": 12.6}, {"pair": "V1–V2", "distance_Å": 3.82, "neighbours": 2, "J_meV": 1.5}, {"pair": "V1–V2", "distance_Å": 3.86, "neighbours": 2, "J_meV": 0.8}, {"pair": "V1–V2", "distance_Å": 5.29, "neighbours": 2, "J_meV": 0.8}, {"pair": "V1–V2", "distance_Å": 5.37, "neighbours": 2, "J_meV": -0.23}]}, "measured": ["Measured on VOF (rutile, P42/mnm): Curie-Weiss temperature -10 K."], "structure": {"cell": {"a": 9.236, "b": 4.639, "c": 4.62}, "sites": [["V", "2a", 0, 0.2274, 0], ["V", "4b", 0.1673, 0.7199, 0.4295], ["O", "2a", 0, 0.926, 0.2683], ["O", "4b", 0.1674, 0.4322, 0.1459], ["F", "2a", 0, 0.5164, 0.6496], ["F", "4b", 0.166, 0.0423, 0.7502]], "relaxed_in": "r²SCAN+U (U = 1 eV on V)", "starting_structure": "a calculated one from the Materials Project"}, "ground_state": {"method": "r²SCAN+U", "program": "dft", "energy_above_hull_meV_per_atom": 8, "magnetic_order": "ferromagnetic"}, "notes_on_the_results": {"notes": ["They are fitted to E = −Σ J e·e over pairs of unit vectors, so a positive J favours parallel spins. There are 16 couplings, out to 5.6 Å, which take in those of longer bonds. Of the couplings, 6 are too small to tell from none, and taken as none. The fit misses the energies by 0.21 meV per spin, where those energies span 61 meV per spin.", "All of one atom's couplings add up to: V1 +76.3, V2 +66.1 meV.", "In the model this order is stable against every small turn, so no spiral, canting or other order lies lower.", "The magnons are from linear spin-wave theory without anisotropy. Their stiffness is the geometric mean of three principal values that run from 91 to 130 meV Å².", "The remaining notes are on the crystal's structure and ground state.", "The crystal lies 8 meV per atom above another structure of this formula, one from our own calculations in space group Pmn2_1 too but with its atoms arranged differently."]}, "run_times": {"this_property": ["r²SCAN+U single point, 22 runs (spin-polarised): from 17 s (18 atoms, 100 k-points) to 86 s (36 atoms, 60 k-points) on 16 vCPUs (AMD EPYC), summing to 15 min.", "r²SCAN+U single point, 2 runs (18 atoms, 100 k-points, spin-polarised): 39 to 47 s each on 4 vCPUs (AMD EPYC).", "UppASD, classical Heisenberg Monte Carlo temperature scan with the model's ground state and spin waves (6 spins and 38 couplings per cell, supercells of some thousands of spins): 28 s on 16 vCPUs (Intel Xeon).", "Together these used 4.2 vCPU-hours."]}}